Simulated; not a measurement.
{"material": "amorphous SiO₂/largely crystalline HfO₂ with an oxide layer of 50% La and 50% Ta", "family": "dipole layers between amorphous silica and largely crystalline hafnia", "design": {"dopant": "La", "codopant": "Ta", "share": 50}, "added_cations_1e14_per_cm2": {"La": 3.63, "Ta": 3.63}, "method": "Learned potentials made this structure. NEP89 quenched the two films, and PET-MAD relaxed them, and then, with every mass set to 25 u, melted the middle of the stack at 5000 K, held it at 3200 K for 4.5 ps, cooled it to 1400 K in 9 ps and then to 100 K, and relaxed it. r²SCAN at 500 eV (PAW, Γ point, dipole correction) then relaxed it for up to 12 steps, towards 0.12 eV/Å. Atoms tagged 0 stayed where the potentials put them, and those tagged 2 moved as one body. The undoped stacks' and crystalline oxides' values were calculated beforehand in the DFT code, with the same PAW files. A threshold shift is the vacuum step of a blank, which is the same stack with a layer of HfO₂, less this stack's.", "check_against_measurements": "This method missed its check: for six elements, differences between mean shifts were 0.32 V off, where 0.25 was allowed and predicting no change gives 0.44. That supports a large change's direction, and not its size. The other quantities are unchecked.", "limits": "There is no silicon channel, gate metal or fixed charge, and the layer was put at the interface by hand. The potentials have no explicit long-range electrostatics. PET-MAD's energies favour large dipoles more than r²SCAN's do, so it probably exaggerates differences between layers. The slab's free faces can set its gap. The melt's height is fixed by an assumed volume for each oxide, which the added thickness mostly repeats.", "note": "This is one small glass. Its step scatters from glass to glass by 0.6 to 1.2 V, depending on the layer, so only the mean of many is a prediction. A state's shares are as the DFT code divides it among the atoms, and another division would give other shares.", "zero_of_the_shifts": "The blank only adds HfO₂ to HfO₂, which should shift nothing, yet its vacuum step lies 0.26 ± 0.05 V from that of the stack with no layer, for an unknown cause. So the zero of these shifts is unsure by about that much, and those from the blank were mostly more negative than the measured ones.", "threshold_shift_of_all_cells_V": {"mean": -0.384, "standard_error": 0.066, "cells": 128, "mean_from_the_stack_with_no_layer": -0.119}, "r2SCAN": {"vacuum_step_hafnia_less_silica_eV": -1.388, "slab_gap_eV": 4.394, "highest_filled_state_shares": {"O": 0.92, "Si": 0.0, "Hf": 0.02, "La": 0.05, "Ta": 0.01}, "lowest_empty_state_shares": {"O": 0.39, "Si": 0.01, "Hf": 0.08, "La": 0.03, "Ta": 0.49}, "threshold_shift_V": -0.54, "largest_force_left_eV_per_angstrom": 0.122, "dopants": {"La": {"effective_coordination_number": 5.32, "oxygen_bond_angstrom": 2.414, "share_of_its_oxygens_on_Si": 0.37, "share_of_its_oxygens_on_Hf": 0.37}, "Ta": {"effective_coordination_number": 4.19, "oxygen_bond_angstrom": 1.877, "share_of_its_oxygens_on_Si": 0.19, "share_of_its_oxygens_on_Hf": 0.44}}, "Si_O_Si_bridges": 44, "oxygens_on_one_Si": 8, "O_O_bonds": 0}, "structure_from_the_learned_potentials": {"cell_angstrom": [10.5, 10.5, 29.0], "elements": "O O O O Si O O Si Si Si O O Si O O O O Si Si O O O O O Si Si O Si O O O O O Si Si Si O Si Si Si Si O O O O O O Si O O O O O O O O O O Si Si Si O O Si O O Si O O O Si O O O O O Hf O O Hf O O O O Hf O O O O O O O Hf O Hf O Hf O O Hf O O Hf Hf Hf Hf O Hf Hf O O Hf O O Hf O O O O O O Hf Hf O Hf O O O O O Hf Hf Hf O O Hf O Hf O O Hf O O O O O O O O O O La Ta O O Ta O O O Ta O La La La Ta O O O", "tags": "101101000001100010010001011001010111111110001101100101011110111010010001211112222122122111112211122211121112211212122121211121121212222212211222111111111111111111111111", "positions_angstrom": [[2.297, 6.322, 10.204], [8.428, 9.501, 7.177], [1.234, 2.51, 9.368], [0.743, 6.238, 12.49], [6.46, 1.243, 5.7], [8.471, 9.375, 11.914], [7.334, 5.438, 5.417], [0.918, 10.482, 6.215], [5.293, 10.36, 7.945], [8.407, 6.592, 5.876], [3.147, 2.494, 5.783], [9.047, 4.377, 16.589], [7.424, 8.396, 11.121], [2.041, 4.934, 5.754], [6.105, 4.55, 7.667], [6.341, 0.931, 7.293], [5.042, 10.371, 9.533], [0.314, 2.493, 8.027], [7.405, 8.448, 7.872], [1.764, 9.749, 9.834], [0.814, 1.424, 6.937], [8.409, 8.034, 5.045], [5.873, 8.886, 7.484], [4.731, 5.344, 9.742], [0.693, 5.272, 6.621], [4.717, 9.307, 10.717], [5.063, 1.502, 11.823], [3.574, 0.929, 5.829], [9.287, 2.164, 8.42], [5.326, 2.823, 9.561], [3.861, 0.274, 7.304], [3.556, 9.873, 11.738], [2.281, 0.068, 5.316], [0.458, 9.332, 8.971], [0.737, 7.644, 13.246], [10.477, 4.987, 11.811], [7.495, 6.896, 11.627], [0.882, 6.408, 9.434], [8.924, 1.209, 9.693], [8.914, 9.418, 13.489], [1.97, 10.002, 11.406], [7.872, 6.982, 7.368], [10.147, 10.115, 5.266], [5.003, 0.852, 5.03], [6.014, 9.082, 11.613], [0.101, 7.841, 9.469], [0.218, 3.897, 7.286], [6.157, 2.194, 10.824], [0.95, 3.609, 11.867], [9.927, 5.966, 5.85], [1.153, 6.205, 7.849], [4.251, 7.923, 10.053], [7.592, 0.254, 5.04], [1.643, 1.085, 11.587], [3.555, 4.084, 7.794], [7.375, 1.231, 10.162], [4.325, 6.176, 12.116], [6.93, 3.216, 11.807], [0.838, 2.303, 10.925], [6.264, 4.364, 6.035], [3.874, 6.425, 10.609], [9.734, 10.327, 9.399], [10.401, 5.346, 10.201], [4.898, 4.13, 8.708], [9.738, 1.888, 10.969], [6.743, 2.852, 5.586], [3.355, 4.049, 6.168], [9.168, 4.576, 12.62], [0.94, 9.397, 7.418], [4.732, 4.597, 5.48], [8.635, 9.6, 5.568], [7.533, 8.542, 9.491], [4.7, 9.691, 22.154], [8.576, 0.98, 20.348], [0.845, 0.989, 19.906], [3.148, 0.808, 16.704], [7.262, 2.654, 19.834], [7.469, 0.944, 23.914], [2.171, 9.689, 21.948], [0.929, 2.691, 23.536], [7.468, 7.947, 23.926], [0.687, 6.069, 18.124], [7.468, 4.44, 23.92], [5.025, 4.445, 23.962], [9.798, 4.452, 18.561], [5.025, 7.939, 23.965], [4.704, 2.693, 22.149], [0.143, 1.121, 16.41], [6.114, 8.208, 19.537], [8.57, 4.425, 20.228], [3.33, 4.433, 20.353], [6.077, 4.38, 20.189], [6.174, 2.692, 23.543], [9.947, 9.69, 22.157], [4.68, 4.472, 18.779], [4.348, 2.691, 14.457], [4.433, 1.017, 18.236], [5.026, 0.944, 23.965], [7.42, 6.2, 21.965], [6.172, 9.691, 23.546], [8.668, 6.311, 18.462], [3.348, 7.799, 20.222], [2.1, 9.703, 19.8], [0.923, 6.192, 23.539], [1.951, 2.741, 19.838], [4.463, 7.713, 18.29], [3.334, 1.042, 20.202], [3.585, 7.941, 22.434], [6.168, 6.192, 23.546], [7.651, 9.328, 14.563], [8.611, 2.583, 18.331], [8.832, 7.943, 22.447], [5.529, 8.219, 16.519], [7.418, 9.693, 21.961], [7.206, 6.312, 19.811], [4.702, 6.193, 22.146], [10.281, 4.445, 23.967], [8.701, 9.747, 18.309], [2.222, 7.945, 23.912], [3.29, 5.944, 18.302], [9.948, 6.195, 22.153], [1.938, 6.158, 19.873], [7.365, 9.79, 19.859], [6.636, 4.83, 15.136], [3.588, 4.443, 22.431], [3.801, 9.655, 18.615], [5.813, 6.085, 18.296], [2.175, 2.694, 21.948], [8.55, 8.014, 20.326], [2.222, 4.438, 23.905], [10.049, 0.997, 18.31], [3.59, 0.942, 22.431], [8.836, 4.444, 22.446], [10.282, 0.943, 23.965], [9.951, 2.695, 22.153], [0.927, 9.689, 23.538], [0.824, 7.924, 19.962], [8.839, 0.943, 22.443], [2.222, 0.939, 23.902], [3.412, 2.877, 18.281], [9.905, 8.016, 18.511], [2.172, 6.198, 21.952], [10.279, 7.94, 23.97], [7.424, 2.697, 21.959], [9.707, 0.275, 13.738], [2.825, 7.931, 16.879], [2.325, 0.973, 14.048], [9.762, 8.06, 13.752], [6.037, 0.416, 16.991], [10.471, 7.831, 16.523], [7.605, 2.21, 15.212], [2.031, 2.711, 16.021], [1.53, 6.681, 16.387], [1.223, 8.915, 12.321], [1.841, 4.978, 15.752], [4.075, 1.223, 13.503], [4.897, 10.248, 14.388], [1.667, 7.557, 14.559], [0.778, 4.476, 20.115], [7.352, 3.648, 16.319], [0.816, 9.702, 18.185], [1.454, 9.87, 15.771], [6.4, 5.348, 12.777], [8.8, 2.362, 13.289], [6.141, 9.683, 15.655], [0.697, 2.907, 18.17], [6.072, 3.21, 17.817], [6.099, 0.953, 19.604]]}, "structure_after_r2SCAN": {"cell_angstrom": [10.5, 10.5, 29.0], "elements": "O O O O Si O O Si Si Si O O Si O O O O Si Si O O O O O Si Si O Si O O O O O Si Si Si O Si Si Si Si O O O O O O Si O O O O O O O O O O Si Si Si O O Si O O Si O O O Si O O O O O Hf O O Hf O O O O Hf O O O O O O O Hf O Hf O Hf O O Hf O O Hf Hf Hf Hf O Hf Hf O O Hf O O Hf O O O O O O Hf Hf O Hf O O O O O Hf Hf Hf O O Hf O Hf O O Hf O O O O O O O O O O La Ta O O Ta O O O Ta O La La La Ta O O O", "tags": "101101000001100010010001011001010111111110001101100101011110111010010001211112222122122111112211122211121112211212122121211121121212222212211222111111111111111111111111", "positions_angstrom": [[2.379, 6.44, 10.174], [8.428, 9.501, 7.177], [1.289, 2.529, 9.326], [0.93, 6.277, 12.624], [6.46, 1.243, 5.7], [8.643, 9.486, 11.862], [7.334, 5.438, 5.417], [0.918, 10.482, 6.215], [5.293, 10.36, 7.945], [8.407, 6.592, 5.876], [3.147, 2.494, 5.783], [9.419, 5.12, 16.412], [7.549, 8.472, 11.138], [2.041, 4.934, 5.754], [6.105, 4.55, 7.667], [6.341, 0.931, 7.293], [5.098, 10.39, 9.53], [0.314, 2.493, 8.027], [7.405, 8.448, 7.872], [1.894, 9.812, 9.724], [0.814, 1.424, 6.937], [8.409, 8.034, 5.045], [5.873, 8.886, 7.484], [4.73, 5.29, 9.796], [0.693, 5.272, 6.621], [4.846, 9.321, 10.727], [5.113, 1.596, 11.683], [3.574, 0.929, 5.829], [9.287, 2.164, 8.42], [5.416, 2.814, 9.477], [3.861, 0.274, 7.304], [3.654, 9.843, 11.709], [2.281, 0.068, 5.316], [0.531, 9.365, 8.975], [0.898, 7.783, 13.204], [10.688, 5.04, 11.865], [7.583, 6.995, 11.707], [0.949, 6.465, 9.435], [9.008, 1.222, 9.711], [9.211, 9.593, 13.394], [2.108, 10.035, 11.297], [7.872, 6.982, 7.368], [10.147, 10.115, 5.266], [5.003, 0.852, 5.03], [6.16, 9.205, 11.624], [0.166, 7.887, 9.485], [0.218, 3.897, 7.286], [6.275, 2.26, 10.741], [1.164, 3.666, 11.795], [9.927, 5.966, 5.85], [1.153, 6.205, 7.849], [4.46, 7.914, 10.047], [7.592, 0.254, 5.04], [1.781, 1.109, 11.535], [3.555, 4.084, 7.794], [7.465, 1.23, 10.181], [4.342, 6.254, 12.134], [7.045, 3.287, 11.717], [0.97, 2.337, 10.898], [6.264, 4.364, 6.035], [3.948, 6.467, 10.608], [9.817, 10.355, 9.414], [10.507, 5.432, 10.282], [4.898, 4.13, 8.708], [9.861, 1.94, 10.948], [6.743, 2.852, 5.586], [3.355, 4.049, 6.168], [9.422, 4.543, 12.703], [0.94, 9.397, 7.418], [4.732, 4.597, 5.48], [8.635, 9.6, 5.568], [7.587, 8.557, 9.491], [5.068, 10.527, 21.943], [8.951, 1.804, 20.111], [1.195, 1.797, 19.737], [3.487, 1.636, 16.504], [7.559, 3.46, 19.65], [7.837, 1.78, 23.703], [2.539, 10.525, 21.737], [1.297, 3.527, 23.326], [7.837, 8.783, 23.715], [1.005, 6.849, 17.973], [7.837, 5.276, 23.709], [5.394, 5.281, 23.752], [10.128, 5.276, 18.367], [5.394, 8.775, 23.754], [5.072, 3.529, 21.938], [0.386, 1.876, 16.212], [6.461, 9.037, 19.335], [8.908, 5.238, 20.019], [3.685, 5.295, 20.131], [6.399, 5.188, 19.982], [6.542, 3.528, 23.332], [10.316, 10.526, 21.946], [5.008, 5.285, 18.561], [4.907, 3.36, 14.008], [4.759, 1.849, 18.033], [5.395, 1.78, 23.754], [7.788, 7.036, 21.754], [6.541, 10.527, 23.335], [8.982, 7.131, 18.249], [3.703, 8.6, 20.02], [2.431, 10.54, 19.6], [1.292, 7.028, 23.328], [2.283, 3.556, 19.645], [4.779, 8.554, 18.106], [3.681, 1.886, 19.999], [3.954, 8.777, 22.223], [6.536, 7.028, 23.335], [7.965, 9.936, 14.435], [8.865, 3.385, 18.097], [9.201, 8.779, 22.236], [5.908, 8.876, 16.364], [7.787, 10.529, 21.75], [7.543, 7.144, 19.609], [5.071, 7.029, 21.935], [10.649, 5.281, 23.756], [9.018, 10.541, 18.086], [2.59, 8.781, 23.701], [3.557, 6.802, 18.032], [10.317, 7.031, 21.942], [2.271, 6.972, 19.689], [7.694, 10.612, 19.649], [6.869, 5.338, 15.145], [3.957, 5.279, 22.22], [4.132, 10.487, 18.448], [6.106, 6.91, 18.154], [2.544, 3.53, 21.737], [8.902, 8.838, 20.12], [2.59, 5.274, 23.694], [10.359, 1.78, 18.154], [3.959, 1.778, 22.22], [9.205, 5.28, 22.235], [10.65, 1.779, 23.755], [10.32, 3.531, 21.942], [1.296, 10.525, 23.327], [1.177, 8.744, 19.753], [9.207, 1.779, 22.232], [2.59, 1.775, 23.691], [3.705, 3.708, 18.084], [10.249, 8.83, 18.305], [2.541, 7.034, 21.741], [10.648, 8.776, 23.759], [7.792, 3.533, 21.748], [10.189, 0.356, 13.607], [3.213, 8.822, 16.621], [2.552, 1.81, 13.938], [9.9, 8.161, 13.716], [6.361, 1.088, 16.898], [10.912, 8.606, 16.383], [7.945, 2.724, 15.214], [2.244, 3.463, 15.877], [2.018, 7.406, 16.318], [1.26, 8.936, 12.103], [2.4, 5.71, 15.72], [4.324, 1.793, 13.415], [5.13, 10.849, 14.354], [1.929, 8.02, 14.419], [1.123, 5.282, 19.939], [7.77, 4.226, 16.262], [1.127, 10.543, 18.004], [1.635, 10.571, 15.508], [6.379, 5.41, 12.808], [8.919, 2.396, 13.216], [6.479, 10.361, 15.546], [0.972, 3.673, 18.014], [6.358, 3.903, 17.699], [6.429, 1.754, 19.472]]}, "run_times": ["melt and quench of 2 cells with the learned potential PET-MAD, 64 runs (168 atoms): 2,310 to 6,753 s each on 4 vCPUs (AMD EPYC, Intel Xeon).", "r²SCAN relaxation, 128 runs (168 atoms): 128 to 709 s each on 16 vCPUs (AMD EPYC, Intel Xeon).", "HSE06 single point, 4 runs (168 atoms): 451 to 754 s each on 16 vCPUs (AMD EPYC)."]}